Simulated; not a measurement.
{"formula": "WCo3", "space_group": "P6_3/mmc", "property": "dilute substitutional solute", "of": {"solute": "Ag"}, "method": {"name": "r²SCAN supercell, relaxed in a fixed cell and corrected for its strain", "program": "dft", "known_error": "In pure non-magnetic metals, plain r²SCAN missed 22 measured heats of solution by 0.13 eV on average and up to 0.5, 32 changes of volume by 0.6 Å³ and up to 3.8, with transition metals' the worst, and 18 bindings with a vacancy by 0.07 eV and up to 0.2, and all three heats at saturation were 0.3 to 0.7 eV too high; no compound was checked; no magnet was checked in this functional."}, "notes": ["One atom of Ag took the place of one of Co or W in an antiferromagnetic supercell of 64 atoms that repeats every 9.7 Å, and the atoms were relaxed in the fixed cell. Each of three unlike sites was calculated.", "The values leave out spin–orbit coupling.", "The remaining notes are on the crystal's structure and ground state.", "r²SCAN puts the magnetic metals Cr, Fe and Co too low in energy beside many of their compounds, so one that has been made can seem unstable, most of all where that element is among its competing phases.", "A non-collinear magnetic order, of which none was calculated, may be lower.", "r²SCAN can give a metal moments that are too large, or that the real one lacks, and can choose the wrong order."], "caution": "The crystal's structure or ground state is in some doubt; see the notes after the results.", "values": {"replaces": "Co", "heat_of_solution_from_its_element_eV": 1.96, "chemical_potential_of_the_replaced_atom_for_that_heat_from_its_element_eV": 0.0, "heat_of_solution_at_saturation_eV": 1.96, "change_of_volume_Å3_per_solute_atom": 7.0}, "structure": {"cell": {"a": 5.071, "c": 4.131}, "sites": [["W", "2c", "1/3", "2/3", 0.25], ["Co", "6h", 0.8373, 0.6746, 0.25]], "relaxed_in": "r²SCAN", "starting_structure": "a measured one from the Crystallography Open Database"}, "ground_state": {"method": "r²SCAN", "program": "dft", "energy_above_hull_meV_per_atom": 88, "magnetic_order": "antiferromagnetic"}, "notes_on_the_results": {"notes": ["Its heat of solution on Co is 1.96 eV, counted from fcc Ag (space group Fm-3m). By these energies the host lies above a mixture of other phases, and so can't grow in equilibrium. The conditions that those would set stand in for its growth, with a chemical potential, counted from the element at 0 K, of 0.00 eV for Co. The heat would be 1.99 eV on Co and 2.51 eV on W. None of the compounds of Ag that were calculated would form first in that growth, so the heat at saturation is the same. The higher the heat at saturation, the less dissolves. The host lies 88 meV per atom above its competing phases of other formulas, and is taken as level with them for the chemical potentials, which is a convention: setting them by the host and some of those phases could move a heat by many times that much.", "With the Ag on Co, relaxing moves the nearest atoms: 8 Co by 0.04 Å outwards on average; 4 W by 0.11 Å outwards. The Ag stays on the site, and as nearest neighbours has 8 Co at 2.51 to 2.63 Å and 4 W at 2.63 to 2.68 Å. By the cell's stress and the host's bulk modulus, each atom of Ag would swell the crystal by 7.0 Å³, or 61% of a mean atom's volume. For the fixed cell's strain, 0.03 eV has been taken off its energy there. For a large misfit, larger cells changed the heats by up to 0.2 eV in our three tests, and may change them by more. The Ag itself has next to no moment. The cell has a net moment of 0.38 μB.", "On Co the Ag would change the volume by +6.8 Å³, and has 8 Co at 2.51 to 2.62 Å and 4 W at 2.66 Å. On W it would change the volume by +4.7 Å³, and has 12 Co at 2.57 to 2.60 Å.", "No site between the atoms was calculated. Each cell was relaxed again after the Ag had been pushed 0.3 Å off its place, so that no symmetry could hold it. That gained no more than 0.02 eV. A lower form may still have been missed. Zero-point motion and the entropy of vibrations are left out.", "The remaining notes are on the crystal's structure and ground state.", "In its magnetic order, a distortion strains the crystal by up to 0.6% and shifts atoms by up to 0.01 Å, which is averaged out in the structure that is given."]}, "run_times": {"this_property": ["Choice of a supercell: 3 s on 16 vCPUs (AMD EPYC).", "r²SCAN single point, 9 runs (spin-polarised): from 26 s (16 atoms, 864 k-points) to 2.5 min (64 atoms, 3×3×3 k-mesh) on 16 vCPUs (AMD EPYC), summing to 14 min.", "r²SCAN single point, 3 runs (64 atoms, 6×6×6 k-mesh, spin-polarised): 5.9 to 6.2 min each on 32 vCPUs (AMD EPYC), summing to 18 min.", "r²SCAN relaxation in a fixed cell, 9 runs (64 atoms, 3×3×3 k-mesh, spin-polarised): from 2.1 min (4 steps) to 6.7 min (6 steps) on 16 vCPUs (AMD EPYC), summing to 37 min.", "Together these used 23 vCPU-hours.", "Its runs, timed or not, include those on the perfect crystal, but not any shared ones behind its elements' energies and its competing phases."]}}